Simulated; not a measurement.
{"material": "IrGa on N-terminated diamond(001)", "family": "contacts to diamond", "design": {"semiconductor": "diamond", "face": "(001)", "contact": "IrGa", "termination": "N"}, "name": "IrGa on N-terminated diamond(001)", "semiconductor": "diamond", "semiconductor_face": "(001)", "contact": "IrGa", "contact_structure": "relaxed from COD 1523837", "contact_space_group": "Pm-3m", "spin": "none, so any magnetic order is left out", "terminating_element": "N", "segregated_element": null, "method": "Periodic cells of alternating semiconductor and contact, each with two interfaces and its own orientation of the contact, which takes the strain. The learned potential PET-MAD chose each cell's endings and arrangement. Our DFT code then relaxed all but the semiconductor's middle in r²SCAN (PAW, 480 eV). A barrier joins r²SCAN's Fermi level to the bulk's HSE06 band edges through the electrostatic potential in that middle, with spin–orbit coupling in the valence edge. It and the interface energy are means of the cell's two interfaces. The interface energy is against the bulk semiconductor and the strained contact, whose strain energy is the learned potential's, at the chemical potentials given, which are in the middle of any range that is left free, and against the pure element for any added atoms. That with no reservoir has each cell at the potentials that favour it least, of those that the two crystals allow. A relaxation has settled once its forces are under 0.12 eV/Å and the next step promises under 0.03 eV, or once they are under 0.35 eV/Å and two steps have gained under 0.03 eV.", "check_against_measurements": {"summary": "This method failed its comparison with measurements on such contacts. Against published hole barriers of 38 contacts on bare or terminated diamond, it was 0.62 eV off (root mean square), and 0.31 eV too high on average. The difference between two contacts or terminations was 0.66 eV off, which ties with the 0.67 eV of predicting none. Compounds and interface energies are unchecked. That comparison came before terminated faces were made to keep their order, and a rerun of most of those cases was no better. The calculated gap is 5.30 eV, against a measured 5.47 (as quoted by Baumann and Nemanich, Journal of Applied Physics 83, 2072, 1998). So these values are this method's, and aren't known to be a real contact's.", "properties": {}}, "notes": ["every interface is clean and at 0 K; the search lets the outer 3 to 4 Å of each crystal mix, which for a reactive metal can take up most or all of the contact, as that may be only 11 Å thick", "the search is short and can miss the lowest arrangement, and the barriers have no image lowering or band bending", "the k-mesh is shifted to leave out the zone's centre, so states at a band's very edge aren't sampled; a negative barrier means that the Fermi level lies in the band, and its size is rough", "VASP supplied the band edges' small steps from the k-mesh to the true extrema, and the spin–orbit shift", "each face has one terminating atom for each of its outer atoms, and the search favoured arrangements that keep that layer on it under the contact"], "electron_barrier_eV": 3.33, "hole_barrier_eV": 1.97, "hse06_band_gap_eV": 5.3, "interface_energy_J_per_m2": 3.17, "interface_energy_with_no_reservoir_J_per_m2": 3.57, "values_are": "means over the cells", "cells_without_a_result": 0, "barrier_standard_error_eV": 0.12, "barrier_standard_error_is": "from the 0.17 eV by which such a contact's cells usually scatter", "chemical_potentials_against_the_elements_eV": {"C": 0.0, "Ir": -0.43, "Ga": -0.43}, "cells": [{"contact_face": "(110)", "contact_strains_percent": [1.9, -3.9], "area_angstrom2": 38.0, "formula": "C120Ga21Ir17N12", "electron_barrier_eV": 3.38, "hole_barrier_eV": 1.92, "interface_energy_J_per_m2": 3.27, "k_mesh": [6, 4, 1], "largest_force_eV_per_angstrom": 0.311, "relaxation_settled": true, "thickest_mixed_layer_angstrom": 0.0, "contact_atoms": 38, "contact_atoms_over_3.6_angstrom_from_the_semiconductors": 30, "structure_from_the_learned_potential": {"lattice_angstrom": [[5.035, 0.0, 0.0], [0.0, 7.553, 0.0], [-0.837, -1.261, 34.828]], "species": ["Ga", "Ga", "Ga", "Ir", "Ir", "Ir", "Ir", "Ir", "Ga", "Ga", "Ga", "N", "N", "N", "N", "N", "N", "C", "C", "C", "C", "C", "C", "C", "C", "C", "C", "C", "C", "C", "C", "C", "C", "C", "C", "C", "C", "C", "C", "C", "C", "C", "C", "C", "C", "C", "C", "C", "C", "C", "C", "C", "C", "C", "C", "C", "C", "C", "C", "C", "C", "C", "C", "C", "C", "C", "C", "C", "C", "C", "C", "C", "C", "C", "C", "C", "C", "C", "C", "C", "C", "C", "C", "C", "C", "C", "C", "C", "C", "C", "C", "C", "C", "C", "C", "C", "C", "C", "C", "C", "C", "C", "C", "C", "C", "C", "C", "C", "C", "C", "C", "C", "C", "C", "C", "C", "C", "C", "C", "C", "C", "C", "C", "C", "C", "C", "C", "C", "C", "C", "C", "C", "C", "C", "C", "C", "C", "N", "N", "N", "N", "N", "N", "Ga", "Ga", "Ga", "Ir", "Ir", "Ir", "Ga", "Ga", "Ga", "Ir", "Ga", "Ir", "Ga", "Ir", "Ga", "Ir", "Ga", "Ir", "Ga", "Ir", "Ga", "Ir", "Ga", "Ir", "Ga", "Ir", "Ga"], "cartesian_positions_angstrom": [[-0.002, 2.513, -12.88], [1.751, 7.446, -12.727], [3.279, 5.138, -12.717], [2.515, 2.52, -12.994], [0.792, 5.023, -12.798], [4.236, 7.56, -12.795], [0.911, 1.224, -10.857], [4.12, 3.795, -10.853], [3.376, 1.302, -10.685], [1.652, 3.717, -10.683], [0.002, 6.284, -10.409], [1.24, 1.25, -8.86], [3.798, 3.775, -8.852], [1.276, 6.264, -8.844], [3.771, 6.314, -8.844], [1.31, 3.779, -8.775], [3.708, 1.241, -8.776], [1.264, 7.53, -8.043], [3.779, 5.052, -8.042], [1.267, 2.519, -8.023], [3.772, 2.501, -8.026], [1.265, 5.029, -8.003], [3.769, -0.009, -8.005], [2.526, 5.041, -7.109], [2.513, -0.01, -7.108], [2.521, 2.518, -7.105], [0.002, 7.557, -7.114], [5.037, 5.036, -7.109], [-0.0, 2.512, -7.117], [2.524, 3.774, -6.233], [5.036, 1.26, -6.229], [2.518, 1.257, -6.236], [2.514, 6.292, -6.227], [-0.003, 3.771, -6.238], [0.003, 6.295, -6.228], [1.261, 1.262, -5.337], [1.264, 3.778, -5.343], [3.776, 3.774, -5.337], [3.775, 6.294, -5.335], [3.775, 1.259, -5.338], [1.26, 6.295, -5.333], [3.784, 5.032, -4.447], [1.266, 0.001, -4.448], [1.264, 2.519, -4.442], [3.771, -0.001, -4.448], [3.775, 2.52, -4.444], [1.25, 5.038, -4.451], [2.518, 0.0, -3.561], [2.518, 2.518, -3.561], [2.518, 5.036, -3.561], [0.0, 0.0, -3.561], [0.0, 2.518, -3.561], [0.0, 5.036, -3.561], [2.518, 1.259, -2.67], [2.518, 3.777, -2.67], [2.518, 6.294, -2.67], [0.0, 1.259, -2.67], [0.0, 3.777, -2.67], [5.036, 6.294, -2.67], [3.777, 6.294, -1.78], [3.777, 1.259, -1.78], [3.777, 3.777, -1.78], [1.259, 6.294, -1.78], [1.259, 1.259, -1.78], [1.259, 3.777, -1.78], [3.777, 7.553, -0.89], [3.777, 2.518, -0.89], [3.777, 5.036, -0.89], [1.259, 7.553, -0.89], [1.259, 2.518, -0.89], [1.259, 5.036, -0.89], [0.0, 5.036, 0.0], [0.0, 0.0, 0.0], [0.0, 2.518, 0.0], [2.518, 5.036, 0.0], [2.518, 0.0, 0.0], [2.518, 2.518, 0.0], [0.0, 6.294, 0.89], [0.0, 1.259, 0.89], [0.0, 3.777, 0.89], [2.518, 6.294, 0.89], [2.518, 1.259, 0.89], [2.518, 3.777, 0.89], [1.259, 3.777, 1.78], [1.259, 6.294, 1.78], [1.259, 1.259, 1.78], [3.777, 3.777, 1.78], [3.777, 6.294, 1.78], [3.777, 1.259, 1.78], [1.259, 5.036, 2.67], [1.259, 7.553, 2.67], [1.259, 2.518, 2.67], [3.777, 5.036, 2.67], [3.777, 7.553, 2.67], [3.777, 2.518, 2.67], [2.518, 2.518, 3.561], [2.518, 5.036, 3.561], [2.518, 0.0, 3.561], [5.036, 2.518, 3.561], [5.036, 5.036, 3.561], [5.036, 0.0, 3.561], [5.035, 3.774, 4.451], [2.517, 6.292, 4.448], [2.517, 1.261, 4.45], [5.033, 6.295, 4.45], [0.001, 1.26, 4.45], [2.517, 3.776, 4.451], [1.258, 3.772, 5.342], [3.777, 1.259, 5.339], [1.259, 6.294, 5.336], [1.258, 1.261, 5.34], [3.774, 6.292, 5.337], [3.776, 3.781, 5.342], [1.258, 7.554, 6.224], [3.776, -0.002, 6.227], [1.258, 2.517, 6.234], [1.258, 5.032, 6.228], [3.775, 5.037, 6.231], [3.774, 2.521, 6.233], [0.001, 0.0, 7.11], [2.516, 7.548, 7.117], [5.034, 2.515, 7.122], [2.516, 2.522, 7.124], [2.516, 5.035, 7.122], [5.033, 5.038, 7.123], [5.033, 6.306, 7.996], [2.519, 1.261, 7.994], [0.006, 1.25, 7.993], [2.513, 6.29, 8.0], [5.031, 3.778, 8.01], [2.518, 3.779, 8.02], [1.267, 1.257, 8.9], [3.768, 6.297, 8.896], [1.248, 6.304, 8.916], [3.789, 1.255, 8.919], [1.255, 3.79, 8.937], [3.777, 3.766, 8.929], [1.301, 2.513, 9.7], [3.731, 5.038, 9.692], [1.253, -0.001, 9.722], [3.785, 0.0, 9.719], [1.231, 5.083, 9.775], [3.794, 2.486, 9.773], [2.519, 7.547, 11.2], [0.19, 2.383, 11.222], [4.836, 5.165, 11.221], [1.661, 1.3, 13.206], [3.374, 6.256, 13.208], [5.038, 3.777, 13.248], [2.52, 3.773, 13.209], [4.17, 1.186, 13.421], [0.868, 6.361, 13.424], [1.684, 5.028, 15.522], [4.196, 5.035, 15.465], [3.365, 2.527, 15.515], [0.849, 2.512, 15.467], [-0.007, 7.546, 15.574], [2.516, 7.55, 15.464], [0.007, 3.784, 17.675], [2.52, 3.777, 17.67], [1.679, 1.258, 17.642], [4.19, 1.267, 17.685], [3.358, 6.277, 17.69], [0.851, 6.275, 17.68], [3.33, 2.527, 19.772], [0.807, 2.538, 19.83], [0.03, 7.541, 19.772], [2.552, 7.525, 19.834], [1.679, 5.03, 19.856], [4.197, 5.031, 19.87]]}, "structure_relaxed_in_r2scan": {"lattice_angstrom": [[5.035, 0.0, 0.0], [0.0, 7.553, 0.0], [-0.84, -1.256, 34.874]], "species": ["Ga", "Ga", "Ga", "Ir", "Ir", "Ir", "Ir", "Ir", "Ga", "Ga", "Ga", "N", "N", "N", "N", "N", "N", "C", "C", "C", "C", "C", "C", "C", "C", "C", "C", "C", "C", "C", "C", "C", "C", "C", "C", "C", "C", "C", "C", "C", "C", "C", "C", "C", "C", "C", "C", "C", "C", "C", "C", "C", "C", "C", "C", "C", "C", "C", "C", "C", "C", "C", "C", "C", "C", "C", "C", "C", "C", "C", "C", "C", "C", "C", "C", "C", "C", "C", "C", "C", "C", "C", "C", "C", "C", "C", "C", "C", "C", "C", "C", "C", "C", "C", "C", "C", "C", "C", "C", "C", "C", "C", "C", "C", "C", "C", "C", "C", "C", "C", "C", "C", "C", "C", "C", "C", "C", "C", "C", "C", "C", "C", "C", "C", "C", "C", "C", "C", "C", "C", "C", "C", "C", "C", "C", "C", "C", "N", "N", "N", "N", "N", "N", "Ga", "Ga", "Ga", "Ir", "Ir", "Ir", "Ga", "Ga", "Ga", "Ir", "Ga", "Ir", "Ga", "Ir", "Ga", "Ir", "Ga", "Ir", "Ga", "Ir", "Ga", "Ir", "Ga", "Ir", "Ga", "Ir", "Ga"], "cartesian_positions_angstrom": [[0.003, 2.514, -12.927], [1.751, 7.423, -12.813], [3.286, 5.159, -12.81], [2.522, 2.514, -13.06], [0.812, 5.005, -12.923], [4.226, 7.576, -12.921], [0.91, 1.164, -10.957], [4.132, 3.866, -10.956], [3.418, 1.347, -10.723], [1.624, 3.683, -10.723], [0.0, 6.292, -10.441], [1.24, 1.242, -8.877], [3.797, 3.79, -8.879], [1.275, 6.278, -8.851], [3.758, 6.311, -8.854], [1.3, 3.77, -8.796], [3.744, 1.262, -8.798], [1.253, 7.54, -8.051], [3.783, 5.048, -8.055], [1.261, 2.514, -8.044], [3.775, 2.518, -8.046], [1.27, 5.033, -8.035], [3.766, 0.0, -8.034], [2.524, 5.044, -7.121], [2.512, -0.006, -7.118], [2.519, 2.516, -7.12], [-0.008, 7.548, -7.116], [5.042, 5.041, -7.118], [-0.0, 2.516, -7.124], [2.52, 3.78, -6.24], [5.04, 1.257, -6.238], [2.514, 1.257, -6.236], [2.517, 6.293, -6.231], [-0.003, 3.777, -6.242], [-0.0, 6.295, -6.227], [1.259, 1.263, -5.336], [1.258, 3.781, -5.347], [3.778, 3.773, -5.34], [3.774, 6.3, -5.334], [3.777, 1.255, -5.346], [1.26, 6.288, -5.333], [3.774, 5.035, -4.453], [1.258, -0.0, -4.452], [1.259, 2.525, -4.454], [3.779, 0.005, -4.449], [3.777, 2.513, -4.454], [1.261, 5.029, -4.449], [2.518, 0.0, -3.561], [2.518, 2.518, -3.561], [2.518, 5.036, -3.561], [0.0, 0.0, -3.561], [0.0, 2.518, -3.561], [0.0, 5.036, -3.561], [2.518, 1.259, -2.67], [2.518, 3.777, -2.67], [2.518, 6.294, -2.67], [0.0, 1.259, -2.67], [0.0, 3.777, -2.67], [5.036, 6.294, -2.67], [3.777, 6.294, -1.78], [3.777, 1.259, -1.78], [3.777, 3.777, -1.78], [1.259, 6.294, -1.78], [1.259, 1.259, -1.78], [1.259, 3.777, -1.78], [3.777, 7.553, -0.89], [3.777, 2.518, -0.89], [3.777, 5.036, -0.89], [1.259, 7.553, -0.89], [1.259, 2.518, -0.89], [1.259, 5.036, -0.89], [0.0, 5.036, 0.0], [0.0, 0.0, 0.0], [0.0, 2.518, 0.0], [2.518, 5.036, 0.0], [2.518, 0.0, 0.0], [2.518, 2.518, 0.0], [0.0, 6.294, 0.89], [0.0, 1.259, 0.89], [0.0, 3.777, 0.89], [2.518, 6.294, 0.89], [2.518, 1.259, 0.89], [2.518, 3.777, 0.89], [1.259, 3.777, 1.78], [1.259, 6.294, 1.78], [1.259, 1.259, 1.78], [3.777, 3.777, 1.78], [3.777, 6.294, 1.78], [3.777, 1.259, 1.78], [1.259, 5.036, 2.67], [1.259, 7.553, 2.67], [1.259, 2.518, 2.67], [3.777, 5.036, 2.67], [3.777, 7.553, 2.67], [3.777, 2.518, 2.67], [2.518, 2.518, 3.561], [2.518, 5.036, 3.561], [2.518, 0.0, 3.561], [5.036, 2.518, 3.561], [5.036, 5.036, 3.561], [5.036, 0.0, 3.561], [5.036, 3.777, 4.453], [2.516, 6.293, 4.449], [2.519, 1.26, 4.45], [5.038, 6.294, 4.45], [0.001, 1.259, 4.451], [2.519, 3.776, 4.452], [1.26, 3.778, 5.345], [3.776, 1.254, 5.343], [1.26, 6.297, 5.342], [1.26, 1.257, 5.341], [3.776, 6.3, 5.337], [3.776, 3.776, 5.345], [1.261, 7.554, 6.231], [3.776, -0.002, 6.233], [1.259, 2.517, 6.231], [1.259, 5.037, 6.232], [3.778, 5.04, 6.225], [3.778, 2.516, 6.23], [0.001, -0.003, 7.124], [2.518, 7.554, 7.13], [5.037, 2.522, 7.131], [2.518, 2.522, 7.128], [2.521, 5.033, 7.126], [5.033, 5.037, 7.126], [5.032, 6.295, 8.009], [2.528, 1.263, 8.008], [0.004, 1.255, 8.005], [2.509, 6.29, 8.007], [5.038, 3.782, 8.019], [2.518, 3.779, 8.024], [1.271, 1.255, 8.915], [3.764, 6.297, 8.916], [1.249, 6.298, 8.935], [3.789, 1.259, 8.934], [1.262, 3.788, 8.945], [3.776, 3.769, 8.944], [1.318, 2.512, 9.709], [3.721, 5.041, 9.713], [1.237, -0.0, 9.733], [3.795, 0.002, 9.73], [1.251, 5.064, 9.768], [3.783, 2.493, 9.77], [2.518, 7.553, 11.216], [0.208, 2.393, 11.236], [4.83, 5.162, 11.239], [1.656, 1.298, 13.213], [3.385, 6.263, 13.216], [5.038, 3.777, 13.269], [2.52, 3.78, 13.157], [4.161, 1.208, 13.35], [0.88, 6.345, 13.35], [1.682, 5.037, 15.466], [4.192, 5.03, 15.452], [3.368, 2.519, 15.462], [0.853, 2.524, 15.45], [-0.009, 7.547, 15.489], [2.514, 7.552, 15.436], [0.02, 3.784, 17.63], [2.53, 3.778, 17.639], [1.681, 1.259, 17.593], [4.196, 1.262, 17.638], [3.345, 6.28, 17.636], [0.837, 6.286, 17.644], [3.358, 2.512, 19.73], [0.836, 2.536, 19.812], [0.005, 7.558, 19.732], [2.526, 7.531, 19.812], [1.678, 5.032, 19.816], [4.196, 5.036, 19.846]]}}, {"contact_face": "(100)", "contact_strains_percent": [-7.0, -7.0], "area_angstrom2": 31.7, "formula": "C90Ga20Ir16N10", "electron_barrier_eV": 3.28, "hole_barrier_eV": 2.01, "interface_energy_J_per_m2": 3.06, "k_mesh": [6, 6, 1], "largest_force_eV_per_angstrom": 0.269, "relaxation_settled": true, "thickest_mixed_layer_angstrom": 0.0, "contact_atoms": 36, "contact_atoms_over_3.6_angstrom_from_the_semiconductors": 28, "structure_from_the_learned_potential": {"lattice_angstrom": [[2.518, 5.035, 0.0], [-5.035, 2.518, 0.0], [-0.311, -2.413, 33.812]], "species": ["Ir", "Ir", "Ir", "Ir", "Ga", "Ga", "Ga", "Ga", "N", "N", "N", "N", "N", "C", "C", "C", "C", "C", "C", "C", "C", "C", "C", "C", "C", "C", "C", "C", "C", "C", "C", "C", "C", "C", "C", "C", "C", "C", "C", "C", "C", "C", "C", "C", "C", "C", "C", "C", "C", "C", "C", "C", "C", "C", "C", "C", "C", "C", "C", "C", "C", "C", "C", "C", "C", "C", "C", "C", "C", "C", "C", "C", "C", "C", "C", "C", "C", "C", "C", "C", "C", "C", "C", "C", "C", "C", "C", "C", "C", "C", "C", "C", "C", "C", "C", "C", "C", "C", "C", "C", "C", "C", "C", "N", "N", "N", "N", "N", "Ga", "Ga", "Ga", "Ga", "Ir", "Ir", "Ir", "Ir", "Ga", "Ga", "Ga", "Ga", "Ir", "Ir", "Ir", "Ir", "Ga", "Ga", "Ga", "Ga", "Ir", "Ir", "Ir", "Ir", "Ga", "Ga", "Ga", "Ga"], "cartesian_positions_angstrom": [[-1.736, 6.209, -12.41], [-0.441, 2.463, -12.377], [0.806, 5.058, -12.129], [-3.039, 3.635, -12.072], [-1.111, 4.146, -10.716], [1.577, 3.274, -10.687], [-2.663, 1.635, -10.436], [0.099, 0.977, -10.426], [-1.262, 1.285, -8.914], [1.237, 3.712, -8.836], [-1.243, 3.826, -8.827], [-1.286, 6.328, -8.836], [-3.759, 3.75, -8.812], [1.252, 5.017, -8.059], [-1.245, 2.542, -8.04], [-3.779, 5.008, -8.01], [-1.258, 5.065, -8.026], [-3.776, 2.521, -8.005], [0.007, 5.041, -7.127], [2.509, 5.031, -7.118], [-0.001, 2.515, -7.115], [-2.509, 2.524, -7.113], [-2.515, 5.036, -7.108], [-2.505, 1.261, -6.235], [0.001, 3.777, -6.234], [-2.506, 3.781, -6.225], [-2.528, 6.292, -6.228], [-0.009, 1.258, -6.233], [-3.776, 3.771, -5.342], [-1.257, 6.298, -5.346], [1.256, 3.774, -5.334], [-1.253, 3.778, -5.334], [-1.257, 1.257, -5.334], [-3.776, 2.515, -4.45], [-3.778, 5.03, -4.449], [1.258, 5.035, -4.447], [-1.258, 5.04, -4.452], [-1.257, 2.517, -4.447], [0.0, 5.036, -3.561], [-2.518, 2.518, -3.561], [-2.518, 5.036, -3.561], [0.0, 0.0, -3.561], [0.0, 2.518, -3.561], [0.0, 6.294, -2.67], [-2.518, 3.777, -2.67], [-2.518, 6.294, -2.67], [0.0, 1.259, -2.67], [0.0, 3.777, -2.67], [1.259, 3.777, -1.78], [-1.259, 1.259, -1.78], [-1.259, 3.777, -1.78], [-1.259, 6.294, -1.78], [-3.777, 3.777, -1.78], [1.259, 5.036, -0.89], [-1.259, 2.518, -0.89], [-1.259, 5.036, -0.89], [-3.777, 2.518, -0.89], [1.259, 2.518, -0.89], [-2.518, 5.036, 0.0], [0.0, 0.0, 0.0], [0.0, 2.518, 0.0], [0.0, 5.036, 0.0], [-2.518, 2.518, 0.0], [-2.518, 6.294, 0.89], [0.0, 1.259, 0.89], [0.0, 3.777, 0.89], [-2.518, 1.259, 0.89], [-2.518, 3.777, 0.89], [-1.259, 3.777, 1.78], [-1.259, 6.294, 1.78], [-3.777, 3.777, 1.78], [1.259, 3.777, 1.78], [-1.259, 1.259, 1.78], [-1.259, 5.036, 2.67], [-3.777, 2.518, 2.67], [1.259, 2.518, 2.67], [1.259, 5.036, 2.67], [-1.259, 2.518, 2.67], [0.0, 2.518, 3.561], [0.0, 5.036, 3.561], [-2.518, 2.518, 3.561], [-2.518, 5.036, 3.561], [0.0, 0.0, 3.561], [0.003, 1.261, 4.446], [-2.52, 6.293, 4.446], [0.001, 3.776, 4.445], [-0.002, 6.295, 4.448], [-2.524, 3.775, 4.453], [-1.254, 3.777, 5.334], [-1.267, 6.292, 5.335], [-1.25, 1.265, 5.336], [-3.787, 3.772, 5.346], [1.257, 3.776, 5.343], [-1.26, 5.035, 6.211], [-1.251, 2.523, 6.225], [-3.787, 2.512, 6.219], [1.255, 5.044, 6.218], [1.254, 2.514, 6.234], [-2.521, 2.518, 7.106], [-0.001, 5.07, 7.118], [-2.515, 5.009, 7.128], [2.503, 5.013, 7.14], [0.009, 2.539, 7.162], [-2.546, 1.292, 7.915], [-2.493, 3.745, 7.932], [-2.544, 6.249, 7.927], [0.014, 3.844, 7.936], [0.002, 1.235, 8.014], [-1.362, 1.548, 9.524], [-3.634, 3.408, 9.532], [-0.305, 4.282, 9.791], [-2.66, 5.925, 9.816], [-0.737, 6.44, 11.18], [0.456, 2.496, 11.234], [1.702, 5.092, 11.474], [-2.035, 3.863, 11.504], [-0.152, 4.478, 13.078], [-2.661, 5.722, 13.071], [-1.413, 1.965, 13.1], [-3.936, 3.176, 13.094], [0.48, 2.574, 14.735], [-2.042, 3.836, 14.79], [1.734, 5.085, 14.764], [-0.782, 6.346, 14.772], [-0.145, 4.45, 16.46], [-2.678, 5.724, 16.464], [-1.4, 1.938, 16.448], [-3.934, 3.211, 16.452], [0.477, 2.569, 18.174], [-2.037, 3.823, 18.123], [1.74, 5.092, 18.148], [-0.78, 6.349, 18.138], [-0.144, 4.486, 19.82], [-2.665, 5.697, 19.814], [-1.417, 1.939, 19.84], [-3.93, 3.183, 19.835]]}, "structure_relaxed_in_r2scan": {"lattice_angstrom": [[2.518, 5.035, 0.0], [-5.035, 2.518, 0.0], [-0.389, -2.393, 33.988]], "species": ["Ir", "Ir", "Ir", "Ir", "Ga", "Ga", "Ga", "Ga", "N", "N", "N", "N", "N", "C", "C", "C", "C", "C", "C", "C", "C", "C", "C", "C", "C", "C", "C", "C", "C", "C", "C", "C", "C", "C", "C", "C", "C", "C", "C", "C", "C", "C", "C", "C", "C", "C", "C", "C", "C", "C", "C", "C", "C", "C", "C", "C", "C", "C", "C", "C", "C", "C", "C", "C", "C", "C", "C", "C", "C", "C", "C", "C", "C", "C", "C", "C", "C", "C", "C", "C", "C", "C", "C", "C", "C", "C", "C", "C", "C", "C", "C", "C", "C", "C", "C", "C", "C", "C", "C", "C", "C", "C", "C", "N", "N", "N", "N", "N", "Ga", "Ga", "Ga", "Ga", "Ir", "Ir", "Ir", "Ir", "Ga", "Ga", "Ga", "Ga", "Ir", "Ir", "Ir", "Ir", "Ga", "Ga", "Ga", "Ga", "Ir", "Ir", "Ir", "Ir", "Ga", "Ga", "Ga", "Ga"], "cartesian_positions_angstrom": [[-1.701, 6.221, -12.592], [-0.424, 2.458, -12.562], [0.833, 5.033, -12.094], [-3.001, 3.673, -12.023], [-1.006, 4.032, -10.74], [1.751, 3.308, -10.687], [-2.707, 1.612, -10.517], [0.083, 1.051, -10.498], [-1.259, 1.283, -8.91], [1.226, 3.713, -8.835], [-1.25, 3.812, -8.829], [-1.288, 6.319, -8.849], [-3.757, 3.75, -8.809], [1.251, 5.021, -8.068], [-1.249, 2.533, -8.054], [-3.784, 5.002, -8.017], [-1.26, 5.056, -8.038], [-3.779, 2.516, -8.015], [0.004, 5.039, -7.132], [2.508, 5.025, -7.126], [-0.009, 2.513, -7.119], [-2.507, 2.516, -7.124], [-2.518, 5.036, -7.118], [-2.508, 1.26, -6.24], [-0.005, 3.775, -6.239], [-2.516, 3.776, -6.241], [-2.522, 6.29, -6.231], [-0.007, 1.253, -6.242], [-3.778, 3.773, -5.344], [-1.255, 6.296, -5.343], [1.254, 3.779, -5.34], [-1.264, 3.775, -5.343], [-1.255, 1.258, -5.34], [-3.776, 2.517, -4.452], [-3.778, 5.034, -4.454], [1.258, 5.037, -4.449], [-1.259, 5.034, -4.456], [-1.258, 2.516, -4.451], [0.0, 5.036, -3.561], [-2.518, 2.518, -3.561], [-2.518, 5.036, -3.561], [0.0, 0.0, -3.561], [0.0, 2.518, -3.561], [0.0, 6.294, -2.67], [-2.518, 3.777, -2.67], [-2.518, 6.294, -2.67], [0.0, 1.259, -2.67], [0.0, 3.777, -2.67], [1.259, 3.777, -1.78], [-1.259, 1.259, -1.78], [-1.259, 3.777, -1.78], [-1.259, 6.294, -1.78], [-3.777, 3.777, -1.78], [1.259, 5.036, -0.89], [-1.259, 2.518, -0.89], [-1.259, 5.036, -0.89], [-3.777, 2.518, -0.89], [1.259, 2.518, -0.89], [-2.518, 5.036, 0.0], [0.0, 0.0, 0.0], [0.0, 2.518, 0.0], [0.0, 5.036, 0.0], [-2.518, 2.518, 0.0], [-2.518, 6.294, 0.89], [0.0, 1.259, 0.89], [0.0, 3.777, 0.89], [-2.518, 1.259, 0.89], [-2.518, 3.777, 0.89], [-1.259, 3.777, 1.78], [-1.259, 6.294, 1.78], [-3.777, 3.777, 1.78], [1.259, 3.777, 1.78], [-1.259, 1.259, 1.78], [-1.259, 5.036, 2.67], [-3.777, 2.518, 2.67], [1.259, 2.518, 2.67], [1.259, 5.036, 2.67], [-1.259, 2.518, 2.67], [0.0, 2.518, 3.561], [0.0, 5.036, 3.561], [-2.518, 2.518, 3.561], [-2.518, 5.036, 3.561], [0.0, 0.0, 3.561], [0.002, 1.261, 4.446], [-2.521, 6.294, 4.451], [0.002, 3.775, 4.449], [-0.001, 6.296, 4.453], [-2.518, 3.775, 4.454], [-1.252, 3.773, 5.347], [-1.267, 6.296, 5.347], [-1.249, 1.265, 5.341], [-3.785, 3.772, 5.348], [1.257, 3.774, 5.354], [-1.259, 5.033, 6.222], [-1.252, 2.517, 6.239], [-3.78, 2.519, 6.233], [1.269, 5.045, 6.224], [1.25, 2.507, 6.242], [-2.515, 2.511, 7.133], [0.006, 5.063, 7.121], [-2.517, 5.015, 7.144], [2.511, 5.018, 7.158], [0.006, 2.538, 7.179], [-2.535, 1.274, 7.922], [-2.487, 3.753, 7.954], [-2.523, 6.258, 7.936], [0.024, 3.842, 7.95], [0.004, 1.235, 8.013], [-1.338, 1.467, 9.608], [-3.584, 3.424, 9.624], [-0.49, 4.245, 9.8], [-2.767, 6.039, 9.848], [-0.773, 6.398, 11.132], [0.429, 2.52, 11.203], [1.686, 5.095, 11.671], [-2.073, 3.85, 11.701], [-0.184, 4.479, 13.195], [-2.704, 5.73, 13.193], [-1.456, 1.958, 13.194], [-3.977, 3.19, 13.187], [0.439, 2.576, 14.774], [-2.08, 3.84, 14.967], [1.695, 5.097, 14.958], [-0.821, 6.358, 14.798], [-0.19, 4.464, 16.549], [-2.715, 5.728, 16.55], [-1.446, 1.95, 16.547], [-3.971, 3.214, 16.548], [0.436, 2.585, 18.323], [-2.08, 3.839, 18.132], [1.698, 5.099, 18.14], [-0.822, 6.356, 18.299], [-0.184, 4.489, 19.91], [-2.705, 5.721, 19.902], [-1.457, 1.949, 19.904], [-3.977, 3.2, 19.902]]}}], "notes_on_the_results": {"notes": ["the search could add or remove atoms at the chemical potentials given, as if from a reservoir, and the interface energy includes what that gained; had the two crystals been their only source, with pure elements left over, the same cells would give 3.57 J/m², or less if those elements reacted in turn"]}, "run_times": ["structure search with the learned potential PET-MAD, 4 runs (136 to 225 atoms): 927 to 1,893 s each on 16 vCPUs (AMD EPYC).", "r²SCAN relaxation in our DFT code, 2 runs (136 to 170 atoms): 181 to 381 s each on 16 vCPUs (AMD EPYC, Intel Xeon).", "r²SCAN single point in our DFT code, 2 runs (136 to 170 atoms): 604 to 628 s each on 16 vCPUs (Intel Xeon)."]}